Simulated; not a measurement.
{"formula": "P", "space_group": "R-3m", "property": "phonon spectrum", "method": {"name": "harmonic phonons by finite displacements in r²SCAN+rVV10", "program": "The DFT code for the forces and phonopy 4.13 for the interpolation, with our own scripts for the force constants and sums", "known_error": "In our tests on crystals that r²SCAN makes metals without moments, the entropy at 298 K was typically 2% from the measured one and at worst 13% too low (13 crystals), the highest optical frequency at Γ, without any longitudinal shift, typically 4% and at worst 14% (14), and the zone's boundary wasn't tested."}, "notes": ["The force constants are from frozen waves at 13 distinct wavevectors, on a superlattice that is at least 13 Å across.", "The electrons are smeared by 0.15 eV, which weakens any anomaly that comes from the Fermi surface.", "The sums over the modes are given whether or not the crystal survives to each temperature, and leave out anharmonicity, thermal expansion and the electrons' part.", "The k-points can move a metal's low modes far: in our tests a denser mesh raised one by half in one metal, and made a large imaginary one real in another.", "An instability that the Fermi surface causes between the calculated wavevectors could be missed, as could a weak one to a uniform strain.", "The Debye temperature is that of a Debye spectrum with the same mean frequency, and can lie far from the usual one, which rests on the sound waves.", "The dispersion's lines are in the reciprocal axes of the conventional cell, and run from Γ up to the wave that doubles the primitive cell. A point with * is interpolated, which is least sure for the lowest branches, and can make a real mode imaginary.", "Wavevectors q are in the reciprocal axes of the conventional cell."], "values": {"has_imaginary_modes": false, "highest_frequency_cm-1": 446, "optical_frequencies_at_gamma_cm-1": [278, 278, 400], "frequencies_at_zone_boundary_cm-1": {"q = (0, 0, 3/2)": [155, 155, 160, 371, 371, 440], "q = (0, 1/2, 1)": [171, 187, 250, 281, 297, 332], "q = (1/2, 0, 1/2)": [197, 206, 242, 313, 360, 411]}, "dispersion_cm-1": {"(ζ, 0, 0)": {"ζ = 0": [0, 0, 0, 278, 278, 400], "ζ = 3/8*": [161, 169, 253, 325, 342, 409], "ζ = 3/4": [134, 171, 216, 332, 351, 411], "ζ = 9/8*": [119, 123, 172, 348, 369, 426], "ζ = 3/2": [171, 187, 250, 281, 297, 332]}, "(ζ, ζ, 0)": {"ζ = 0": [0, 0, 0, 278, 278, 400], "ζ = 1/6*": [130, 156, 222, 334, 349, 398], "ζ = 1/4": [177, 213, 237, 309, 351, 377], "ζ = 1/3*": [201, 218, 249, 289, 336, 364], "ζ = 1/2": [171, 187, 250, 281, 297, 332]}, "(0, 0, ζ)": {"ζ = 0": [0, 0, 0, 278, 278, 400], "ζ = 3/8*": [51, 63, 63, 307, 307, 416], "ζ = 3/4": [101, 114, 114, 352, 352, 441], "ζ = 9/8*": [142, 144, 144, 370, 370, 445], "ζ = 3/2": [155, 155, 160, 371, 371, 440]}}, "density_of_states": {"bin_width_cm-1": 25, "percent_of_modes": [0, 0, 1, 1, 3, 6, 9, 11, 7, 11, 1, 4, 11, 14, 10, 6, 4, 1]}, "mean_frequency_cm-1": 266, "debye_temperature_of_the_mean_frequency_K": 510, "widest_gap_cm-1": 23, "branch_groups": [{"branches": 3, "range_cm-1": [0, 254]}, {"branches": 3, "range_cm-1": [277, 446]}], "zero_point_energy_meV_per_atom": 49.4, "vibrational_free_energy_meV_per_atom": {"50 K": 49, "100 K": 48, "200 K": 38, "298 K": 19, "600 K": -78, "1000 K": -265}, "vibrational_entropy_J_per_K_mol_atoms": {"50 K": 0.8, "100 K": 4.5, "200 K": 14.3, "298 K": 22.3, "600 K": 38.4, "1000 K": 50.9}, "isochoric_heat_capacity_J_per_K_mol_atoms": {"50 K": 2.3, "100 K": 9.4, "200 K": 18.3, "298 K": 21.6, "600 K": 24.0, "1000 K": 24.6}, "isochoric_specific_heat_at_298_K_J_per_g_K": 0.696, "mean_on_site_force_constant_N_per_m": {"P": 144}, "rms_displacement_along_one_axis_at_298_K_Å": {"P": 0.078}, "rms_displacement_along_one_axis_at_0_K_Å": {"P": 0.049}, "rms_displacement_by_axis_at_298_K_Å": {"P": {"c": 0.089, "perpendicular to c": 0.072}}}, "measured": ["Measured on P (red): Debye temperature 800 K (298 K).", "Measured on P (red): Debye temperature 325 K (0 K).", "Measured on P (Cmce): Debye temperature 306 K (single crystal, calorimetric, relaxation calorimetry).", "Measured on P (phase not stated): heat capacity 23.824 J/(K·mol of atoms) (298 K, crystalline reference form).", "Measured on P (α, white, I-43m): heat capacity 23.84 J/(mol K) (298.15 K).", "Measured on P (phase not stated): heat capacity 23.84 J/(mol K), or 23.84 J/(K·mol of atoms).", "Measured on P (orthorhombic A17 black phosphorus, Cmce): highest zone-centre phonon 467 cm⁻¹ (Raman).", "Measured on P (red, triclinic): standard entropy 22.8 J/(mol K) (298.15 K).", "Measured on P (phase not stated): standard entropy 5.45 cal/(mol K) (form listed as P, not P4).", "Measured on P (yellow (white), I-43m): standard entropy 41 J/(mol K) (298 K)."], "structure": {"cell": {"a": 3.461, "c": 9.131}, "sites": [["P", "6c", 0, 0, 0.2292]], "relaxed_in": "r²SCAN+rVV10", "starting_structure": "a calculated one from the Materials Project"}, "ground_state": {"method": "r²SCAN+rVV10", "program": "dft", "energy_above_hull_meV_per_atom": 59, "magnetic_order": "none"}, "notes_on_the_results": {"notes": ["The zone's boundary is listed only where a wave doubles the cell. The softest mode there moves the atoms mostly perpendicular to c.", "The remaining notes are on the crystal's structure and ground state.", "The crystal lies 59 meV per atom above another structure of this formula, in space group P2/c."]}, "run_times": {"this_property": ["r²SCAN+rVV10 single point (2 atoms, 20×20×20 k-mesh): 8 s on 4 vCPUs (AMD EPYC).", "r²SCAN+rVV10 single point, 25 runs: from 9 s (2 atoms, 20×20×20 k-mesh) to 32 s (8 atoms, 2,000 k-points) on 16 vCPUs (AMD EPYC), summing to 9.6 min.", "phonopy, phonon spectrum and thermal properties from given force constants (2 atoms): 2 s on 4 vCPUs (AMD EPYC).", "phonopy, phonon density of states from given force constants (2 atoms): 2 s on 4 vCPUs (AMD EPYC).", "phonopy, phonon dispersion from given force constants (2 atoms): 1 s on 4 vCPUs (AMD EPYC).", "Together these used 2.6 vCPU-hours."]}}